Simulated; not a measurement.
{"formula": "CaMnSiO4", "space_group": "Cmcm", "property": "relaxed structure and formation energy", "method": {"name": "r²SCAN+U (U = 1.7 eV on Mn)", "program": "dft", "known_error": "On oxides and halides with a U in our tests, it missed measured formation enthalpies by 0.03 eV per atom and volumes by 1% on average. Its competing phases and elements may have used any of our builds. Put on one zero, their energies agreed within 0.13 meV per atom in nine of ten, but about one magnetic run in fifty ended in another state."}, "notes": ["A learned potential took the relaxation's first steps, and DFT finished it. No distortion of lower symmetry was looked for, except any that an order of spins or orbitals brings, so the crystal may be unstable against one.", "The hull is built from a list of measured and predicted phases of these elements, in the same method. Most of those were relaxed by a learned potential and then loosely by DFT, which in a few left the potential's cell as it was.", "The energies of the metals with a U, and of O₂, F₂ and Cl₂, each have a shift that is fitted to measured formation enthalpies.", "A label such as O1 counts that element's sites, in the structure's order.", "The formation energy is relative to fcc Ca, Mn's fitted energy, diamond Si and O₂'s fitted energy.", "Its gap is called direct or indirect in the zone of the magnetic cell, which is twice as large as the crystal's primitive cell and folds its bands.", "In our tests on oxides of divalent Mn or Ni, the gap in r²SCAN with a U was mostly too narrow, by up to 1.8 eV.", "r²SCAN+U can choose the wrong magnetic order, or give one to a crystal that really has none."], "values": {"formation_energy_eV_per_atom": -2.945, "energy_above_hull_meV_per_atom": 44, "band_gap_eV": 3.48, "gap_is_direct": false, "least_direct_gap_eV": 3.83, "density_g_per_cm3": 3.58, "volume_Å3_per_atom": 12.41, "magnetic_order": "antiferromagnetic", "kind_of_order_is_decided_in_this_method": true, "net_moment_μB_per_formula_unit": 0.0, "dimensions_of_bonding": 3, "is_polar": false, "nearest_neighbours_Å": {"Si–O": 1.62, "Mn–O": 2.04, "Ca–O": 2.33}, "neighbours": {"Ca": "6 O (2 at 2.33 and 4 at 2.34 Å) [CaO₆ octahedron]", "Mn": "4 O (2 at 2.04 and 2 at 2.17 Å) [MnO₄, with angles of 73, 106 and 139°]", "Si": "4 O (2 at 1.62 and 2 at 1.66 Å) [SiO₄ tetrahedron, angles 102 to 111°]", "O1": "1 Si at 1.62 Å, 1 Mn at 2.04 Å (Si–O–Mn 125°) and 1 Ca at 2.33 Å", "O2": "1 Si at 1.66 Å, 1 Mn at 2.17 Å and 2 Ca at 2.34 Å"}, "shortest_distances_of_other_pairs_Å": {"Mn–Si": 2.79, "Ca–Ca": 3.25, "Ca–Mn": 3.43, "Ca–Si": 3.61}, "lowest_mixture_of_other_formulas": [{"formula": "Ca2SiO4", "space_group": "Pnma", "share_of_atoms": 0.5, "formation_energy_eV_per_atom": -3.412, "structure_is_from": "the Materials Project"}, {"formula": "Mn2SiO4", "space_group": "Pnma", "share_of_atoms": 0.5, "formation_energy_eV_per_atom": -2.529, "structure_is_from": "the Materials Project"}], "energy_above_that_mixture_meV_per_atom": 25}, "measured": ["Measured on CaMnSiO4 (olivine, Pnma): density 3.441 g/cm³ (298 K, X-ray diffraction).", "Measured on CaMnSiO4 (glaucochroite, Pnma): density 3.48 g/cm³.", "Measured on CaMnSiO4 (glaucochroite, Pnma): density 3.488 g/cm³ (X-ray density from cell)."], "structure": {"cell": {"a": 5.907, "b": 9.045, "c": 6.501}, "sites": [["Ca", "4a", 0, 0, 0], ["Mn", "4c", 0, 0.3341, 0.25], ["Si", "4c", 0, 0.642, 0.25], ["O", "8f", 0, 0.2557, 0.5446], ["O", "8g", 0.2182, 0.5272, 0.25]], "relaxed_in": "r²SCAN+U (U = 1.7 eV on Mn)", "before_relaxation": {"source": "a calculated one from the Alexandria database", "space_group": "Cmcm", "cell": {"a": 5.965, "b": 9.154, "c": 6.574}, "sites": [["Ca", "4a", 0, 0, 0], ["Mn", "4c", 0, 0.3354, 0.25], ["Si", "4c", 0, 0.6429, 0.25], ["O", "8f", 0, 0.2548, 0.5451], ["O", "8g", 0.2187, 0.5283, 0.25]]}}, "notes_on_the_results": {"notes": ["Through its 6 O, Ca shares edges with 2 Ca, and corners with 6 Mn and 6 Si. Through its 4 O, Mn shares an edge with 1 Si, and corners with 6 Ca and 2 Si. Through its 4 O, Si shares an edge with 1 Mn, and corners with 6 Ca and 2 Mn.", "The crystal lies 44 meV per atom above another structure of this formula, one from the Materials Project in space group Pnma. That structure has a formation energy of −2.990 eV per atom and 12.8 Å³ per atom, and is listed with 28 atoms in its primitive cell. On its own mesh of k-points, that structure's gap is 3.3 eV in r²SCAN+U (a full calculation may find another magnetic order, and a gap that differs by about 1 eV).", "Occupations of the d shells' natural orbitals, out of 1 for each spin, with U = 1.7 eV on Mn: Mn, majority 1.00 × 2, 0.99 × 2, 0.97 and minority 0.09, 0.07, 0.05, 0.04, 0.02."]}, "run_times": {"relaxation_and_ground_state": ["The learned potential PET-OMat, first guess at the structure, which DFT may not use (14 atoms): 9 s on 4 vCPUs (AMD EPYC).", "r²SCAN+U single point, 12 runs (spin-polarised): from 9 s (14 atoms, 48 k-points, light settings) to 19 s (28 atoms, 24 k-points, light settings) on 4 vCPUs (AMD EPYC), summing to 2.8 min.", "r²SCAN+U single point, 3 runs (spin-polarised): from 9 s (28 atoms, 32 k-points, light settings) to 21 s (28 atoms, 120 k-points) on 16 vCPUs (AMD EPYC), summing to 42 s.", "r²SCAN+U relaxation (14 atoms, 60 k-points, spin-polarised, 5 steps): 10 s on 16 vCPUs (AMD EPYC).", "r²SCAN+U single point with band energies, 3 runs (28 atoms, 120 k-points, spin-polarised): from 21 s (bands at 17 k-points) to 33 s (bands at 67 k-points) on 16 vCPUs (AMD EPYC), summing to 77 s.", "Together these used 46 vCPU-minutes."]}}